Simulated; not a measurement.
{"formula": "PdAu7", "space_group": "Fm-3m", "property": "electric field gradients and quadrupole couplings", "method": {"name": "r²SCAN", "program": "dft", "known_error": "These runs use's own PAW data, which differ from the ground state's."}, "notes": ["The gradients are for atoms at rest. Vzz is the tensor's principal value of largest size. A coupling is the size of eQVzz/h, for the isotope's tabulated quadrupole moment Q (Stone, IAEA, INDC(NDS)-0833, 2021). A site's number counts its element's sites in the structure's order.", "Spin–orbit coupling is left out, which can move the gradients at and beside Au. In our tests it moved some heavy elements' by next to nothing, and Bi's in Bi₂Se₃ by over half."], "caution": "Some of these results are doubtful; see the notes after them.", "structure": {"cell": {"a": 8.191}, "sites": [["Pd", "4a", 0, 0, 0], ["Au", "4b", 0.5, 0.5, 0.5], ["Au", "24d", 0, 0.25, 0.25]], "relaxed_in": "r²SCAN", "starting_structure": "a calculated one from the Alexandria database"}, "values": {"sites": {"Pd": {"Vzz_1e21_V_per_m2": 0.0}, "Au1": {"Vzz_1e21_V_per_m2": 0.0}, "Au2": {"Vzz_1e21_V_per_m2": -2.39, "asymmetry": 0.62, "Vzz_axis": "along ⟨110⟩ (towards a neighbouring Pd)", "isotope": "197Au", "quadrupole_coupling_size_MHz": 31.6, "highest_NQR_line_MHz": 16.8}}}, "ground_state": {"method": "r²SCAN", "program": "dft", "energy_above_hull_meV_per_atom": 3, "magnetic_order": "none"}, "notes_on_the_results": {"notes": ["At Au2, a coarser mesh of k-points changes the gradient by 7%.", "By Löwdin's projections in the DFT code, Au2's d orbitals hold 9.77 electrons, and dxy + dx²−y² − (dxz + dyz)/2 − dz² is 0.00, with z along the axis of Vzz. These counts move charge from anions to cations, so they compare only between sites with like neighbours, and to about 0.03 electron. A positive imbalance makes Vzz more positive, but uneven p orbitals, which aren't counted, often outweigh it.", "The gradient at Au2 is less sure than the known error says. Those of linear gold(I) were 11 to 38% too small, and those of square-planar gold(III) up to 1.9 mm/s off, most of all where the measured one is near zero."]}, "run_times": {"this_property": ["r²SCAN single point with electric field gradients (8 atoms, 14×14×14 k-mesh): 40 s on 4 vCPUs (Intel Xeon).", "r²SCAN single point with electric field gradients on a coarser k-mesh as a check (8 atoms, 11×11×11 k-mesh): 16 s on 4 vCPUs (Intel Xeon).", "r²SCAN single point (8 atoms, 9×9×9 k-mesh): 15 s on 4 vCPUs (AMD EPYC).", "Together these used 4.7 vCPU-minutes."]}}